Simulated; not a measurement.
{"material": "amorphous Zn₆₄Ga₃₆ oxide", "nominal_atomic_percent": {"Ga": 16.51, "O": 54.13, "Zn": 29.36}, "how_its_cells_were_made": "The learned potential PET-MAD-S 1.6 cooled 6 melts of about 97 atoms (starting temperature 2800 to 3200 K) at 62 to 71 K/ps, with its pressure corrected to DFT's, to 45% of their starting temperature, and then to 300 K in a few ps. VASP, in r²SCAN+rVV10 without spin, then relaxed each glass's atoms and volume at 0 K. Springs kept the hot anions from pairing. So fast a quench leaves more disorder than a real glass has, and the composition may really crystallise or unmix.", "cell": "Number 5 of 6. One cell's values scatter about the glass's.", "atoms_in_the_cell": {"Ga": 16, "O": 52, "Zn": 28}, "structure": {"method": "A learned potential's quench, last relaxed in r²SCAN+rVV10 by our DFT code.", "cubic_cell_side_angstrom": 10.419, "positions_angstrom": {"Ga": [[4.46, 5.66, 1.29], [3.48, 10.1, 6.37], [1.36, 1.13, 1.26], [2.43, 10.38, 3.54], [7.15, 8.52, 10.0], [5.23, 0.83, 3.95], [7.6, 0.81, 7.01], [8.35, 6.07, 4.21], [2.13, 5.79, 4.34], [9.2, 3.15, 1.05], [4.0, 8.0, 9.49], [2.03, 1.08, 8.92], [6.57, 3.77, 3.21], [7.46, 8.79, 3.1], [0.42, 0.8, 6.27], [0.17, 3.23, 3.9]], "O": [[8.89, 4.96, 0.95], [4.08, 7.29, 2.04], [9.26, 1.34, 7.61], [7.06, 4.77, 4.75], [6.54, 7.73, 4.3], [8.14, 1.9, 0.09], [3.97, 5.82, 4.33], [7.68, 4.41, 8.17], [0.71, 0.38, 10.04], [0.22, 2.5, 2.05], [5.45, 6.49, 7.04], [10.14, 6.64, 8.44], [1.85, 5.92, 6.15], [7.43, 9.5, 6.56], [10.13, 1.67, 4.77], [1.87, 3.89, 4.35], [7.48, 6.72, 9.88], [6.69, 8.82, 1.37], [4.58, 6.23, 9.9], [7.91, 2.67, 2.59], [5.6, 8.87, 9.05], [8.63, 7.16, 2.66], [2.64, 1.51, 2.6], [3.44, 0.2, 8.14], [2.5, 2.12, 10.36], [5.33, 3.63, 9.86], [3.21, 9.08, 0.31], [6.07, 5.12, 2.06], [10.31, 3.53, 9.87], [9.72, 4.83, 3.61], [3.32, 4.21, 1.45], [6.84, 0.26, 3.26], [7.29, 2.11, 5.68], [8.65, 9.36, 9.49], [1.24, 9.71, 2.29], [9.02, 6.91, 5.65], [5.12, 2.65, 3.49], [9.02, 9.55, 3.89], [1.44, 1.99, 7.37], [6.29, 1.46, 8.15], [2.65, 7.72, 8.32], [10.04, 4.06, 6.4], [2.2, 4.58, 8.62], [1.31, 6.21, 0.64], [4.19, 9.8, 3.33], [1.26, 7.02, 3.27], [4.77, 0.81, 5.69], [2.01, 0.1, 5.32], [0.09, 9.46, 6.81], [5.24, 0.86, 0.68], [4.12, 8.48, 5.8], [4.24, 3.87, 6.76]], "Zn": [[10.36, 5.96, 6.61], [5.25, 5.17, 5.61], [4.61, 7.66, 3.88], [2.17, 3.9, 6.68], [9.93, 8.53, 8.37], [6.31, 5.84, 8.63], [4.74, 9.4, 1.45], [10.24, 3.09, 8.04], [7.45, 6.21, 1.33], [10.36, 5.86, 1.99], [1.53, 6.39, 9.12], [6.99, 2.94, 9.26], [9.03, 8.81, 5.73], [8.12, 3.8, 6.3], [3.41, 6.95, 6.76], [8.37, 1.23, 4.09], [0.02, 8.5, 3.25], [3.27, 3.27, 3.18], [1.72, 4.07, 0.1], [4.09, 4.47, 8.73], [6.96, 1.18, 1.47], [5.1, 0.34, 9.21], [6.08, 8.2, 6.26], [2.23, 7.8, 1.48], [9.07, 5.35, 9.42], [4.27, 2.55, 0.64], [5.34, 2.36, 6.63], [9.31, 0.72, 9.51]]}}, "density": {"method": "The volume that VASP's r²SCAN+rVV10 gave after the learned potential's quench.", "known_error": "It was 4% from the measured density (root mean square) in 45 oxide glasses and dense films.", "g_per_cm3": 5.55}, "thermal_conductivity": {"method": "Calculated by the harmonic theory of Allen and Feldman, in r²SCAN+rVV10 without spin, by our plane-wave PAW DFT code. That relaxed the cell's atoms again at its volume, to 0.003 eV/Å, and found its force constants by perturbation theory, at 500 eV and Γ. They were interpolated to 4×4×4 wavevectors, with the long-ranged forces of the Born charges. A mode's diffusivity sums its couplings to the others by the heat flux, and we gave that sum's delta function a Gaussian's standard deviation of 1 meV, which is four spacings of the lower half of the modes. The modes have Bose–Einstein statistics, and the structure is frozen at every temperature. Anharmonicity, the long free paths of sound waves, any electrons' heat and a film's interfaces are left out.", "known_error": "It usually reads low, and it failed its check on films. For about 55 bulk oxide glasses at room temperature, it gave a median 0.8 of the measured value, and 0.65 to 1.1 for eight in ten. About a quarter of those were measured as diffusivities, which we multiplied by our own heat capacities. For 19 oxide and nitride films the median was 0.8 too, but that range was 0.5 to 1.6, and it predicted the changes between one laboratory's films no better than assuming none. In–Zn and In–Ga–Zn oxides read 0.45 to 0.75, and no oxide of Hf or Zr could be checked. Other temperatures are nearly unchecked, and the cold values can be much lower still, as Si₃N₄'s was at 100 K.", "cautions": ["Some of these results are doubtful; see the notes after them."], "at_300_k_w_per_m_k": 0.799, "along_x_y_and_z_at_300_k_w_per_m_k": [0.823, 0.79, 0.783], "by_temperature_w_per_m_k": {"100 K": 0.483, "150 K": 0.616, "200 K": 0.702, "250 K": 0.759, "300 K": 0.799, "400 K": 0.846, "500 K": 0.872, "600 K": 0.887}, "notes_on_the_results": {"cautions": ["In this cell, the Bragg reflections are near or over our limit for a glass, so there may be some crystalline order."]}}, "dielectric_response": {"method": "Perturbation theory in r²SCAN+rVV10 by our DFT code, on a shifted 2×2×2 mesh, with the ions' part from the harmonic modes at Γ. One soft mode can dominate that part in a cell.", "known_error": "These weren't themselves checked against measurements. In 356 oxide cells both constants were a median 2% above those of a method in VASP, whose static constant erred by about 25% against measured oxides. That one was 1.6 to 1.8 times too high for five of nine films with much La or Zr, and only 0.4 to 0.6 of the four highest measured constants, those of Nb₂O₅, SrTa₂O₆, LaLuO₃ and a bismuth borate.", "electronic_dielectric_constant": 4.01, "static_dielectric_constant": 13.8, "mean_born_charges_e": {"Ga": 2.9, "O": -2.03, "Zn": 2.11}}, "run_times": ["r²SCAN+rVV10 relaxation, perturbation theory with a field and Allen–Feldman sums in our DFT code (96 atoms): 628 s on 16 vCPUs (AMD EPYC)."]}